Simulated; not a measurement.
{"formula": "K2AgNiBr6", "space_group": "I4/m", "property": "plasma frequency and Fermi velocity", "method": {"name": "r²SCAN+U+rVV10 (U = 2.4 eV on Ni)", "program": "The DFT code and BoltzTraP2 26.3.1", "known_error": "In our tests on 28 metals, its plasma frequencies missed the measured ones by 13% in the median and were mostly too high, most of all in the magnets Fe and FeSn, at 1.7 and 2.6 times the measured."}, "notes": ["BoltzTraP2 interpolated the bands from 1099 irreducible k-points. The sums over the Fermi surface are at 300 K, without spin–orbit coupling. The plasma frequency is Drude's, unscreened. All electrons are taken to have one mean free path λ, which isn't calculated. Correlations that make electrons heavier are left out.", "These figures depend on the U, and this method can leave a real Mott insulator metallic.", "These are the figures of the magnetic order that is given, and can change much with that order.", "The remaining notes are on the crystal's structure and ground state.", "r²SCAN+U+rVV10 can choose the wrong magnetic order, or give one to a crystal that really has none.", "With a U, an order of the d orbitals can distort a crystal far more than it really does."], "caution": "Some of these results are doubtful; see the notes after them.", "structure": {"cell": {"a": 7.107, "c": 11.008}, "sites": [["K", "4d", 0, 0.5, 0.25], ["Ag", "2a", 0, 0, 0], ["Ni", "2b", 0, 0, 0.5], ["Br", "4e", 0, 0, 0.2719], ["Br", "8h", 0.1938, 0.3132, 0]], "relaxed_in": "r²SCAN+U+rVV10 (U = 2.4 eV on Ni)", "starting_structure": "a calculated one from the Open Quantum Materials Database"}, "values": {"plasma_frequency_eV": 0.75, "rms_fermi_velocity_1e5_m_per_s": 2.39, "resistivity_times_mean_free_path_1e-16_ohm_m2": 230, "lowest_plasma_frequency_eV": 0.74, "highest_plasma_frequency_eV": 0.75, "resistivity_times_mean_free_path_along_best_axis_1e-16_ohm_m2": 201, "resistivity_times_mean_free_path_along_worst_axis_1e-16_ohm_m2": 326, "spin_polarisation_of_current_percent": 100}, "ground_state": {"method": "r²SCAN+U+rVV10", "program": "dft", "energy_above_hull_meV_per_atom": 42, "magnetic_order": "ferromagnetic", "kind_of_order_is_decided_in_this_method": false}, "notes_on_the_results": {"notes": ["The plasma frequency is 0.75 eV in the ab plane and 0.74 along c, with a root mean square of 0.75.", "The resistivity times λ is 201 × 10⁻¹⁶ Ω m² in the ab plane and 326 along c, with a harmonic mean of 230.", "The mean plasma frequency is 0.75 eV for the majority spin and 0.00 eV for the minority spin, which add in squares. In these sums the two spins have 0.10 and 0.00 states per eV and atom. With one relaxation time, the current's spin polarisation is 100%, in favour of the majority spin.", "In this method it has few carriers, whose number rests on a slight overlap of the bands, so these figures are only rough.", "The remaining notes are on the crystal's structure and ground state.", "The crystal's relaxation began in space group R-3 with 10 atoms in the primitive cell, and didn't keep that symmetry, though it ended within 0.03 Å of some that it had lacked.", "The magnetic order is undecided, since the lowest states are too close to rank with confidence.", "The crystal comes out as a metal with its U, which suits insulators: a U favours moments, and an order of charges or orbitals that would open a gap can be missed."]}, "run_times": {"this_property": ["r²SCAN+U+rVV10 single point with band energies, 6 runs (10 atoms, 7×7×7 k-mesh, spin-polarised): from 51 s (bands at 406 k-points) to 1.9 min (bands at 549 k-points) on 16 vCPUs, summing to 7.7 min.", "BoltzTraP2, band interpolation and Boltzmann transport, 3 runs (10 atoms, 3 bands): from 2 s (406 irreducible k-points) to 6 s (1,099 irreducible k-points) on 4 vCPUs (AMD EPYC), summing to 11 s.", "Together these used 2.1 vCPU-hours."]}}